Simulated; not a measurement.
{"formula": "K5AuAs2", "space_group": "P6_3/mmc", "property": "electric field gradients and quadrupole couplings", "method": {"name": "r²SCAN+rVV10", "program": "dft", "known_error": "These runs use's own PAW data, which differ from the ground state's."}, "notes": ["The gradients are for atoms at rest. Vzz is the tensor's principal value of largest size. A coupling is the size of eQVzz/h, for the isotope's tabulated quadrupole moment Q (Stone, IAEA, INDC(NDS)-0833, 2021). A site's number counts its element's sites in the structure's order.", "Spin–orbit coupling is left out, which can move the gradients at and beside Au. In our tests it moved some heavy elements' by next to nothing, and Bi's in Bi₂Se₃ by over half."], "caution": "The crystal's structure or ground state is in some doubt; see the notes after the results.", "structure": {"cell": {"a": 5.676, "c": 19.194}, "sites": [["K", "2c", "1/3", "2/3", 0.25], ["K", "4e", 0, 0, 0.1484], ["K", "4f", "1/3", "2/3", 0.0494], ["Au", "2d", "1/3", "2/3", 0.75], ["As", "4f", "1/3", "2/3", 0.6207]], "relaxed_in": "r²SCAN+rVV10", "starting_structure": "a measured one from the Crystallography Open Database"}, "values": {"sites": {"K1": {"Vzz_1e21_V_per_m2": 1.69, "asymmetry": 0.0, "isotope": "39K", "quadrupole_coupling_size_MHz": 2.46, "highest_NQR_line_MHz": 1.23}, "K2": {"Vzz_1e21_V_per_m2": 4.15, "asymmetry": 0.0, "isotope": "39K", "quadrupole_coupling_size_MHz": 6.06, "highest_NQR_line_MHz": 3.03}, "K3": {"Vzz_1e21_V_per_m2": -0.3, "asymmetry": 0.0, "isotope": "39K", "quadrupole_coupling_size_MHz": 0.432, "highest_NQR_line_MHz": 0.216}, "Au": {"Vzz_1e21_V_per_m2": -56.3, "asymmetry": 0.0, "Vzz_axis": "along c (towards a neighbouring As)", "isotope": "197Au", "quadrupole_coupling_size_MHz": 744, "highest_NQR_line_MHz": 372}, "As": {"Vzz_1e21_V_per_m2": 7.96, "asymmetry": 0.0, "isotope": "75As", "quadrupole_coupling_size_MHz": 59.9, "highest_NQR_line_MHz": 29.9}}}, "ground_state": {"method": "r²SCAN+rVV10", "program": "dft", "energy_above_hull_meV_per_atom": 0, "magnetic_order": "none"}, "notes_on_the_results": {"notes": ["By Löwdin's projections in the DFT code, Au's d orbitals hold 9.74 electrons, and dxy + dx²−y² − (dxz + dyz)/2 − dz² is +0.20, with z along the axis of Vzz. These counts move charge from anions to cations, so they compare only between sites with like neighbours, and to about 0.03 electron. A positive imbalance makes Vzz more positive, but uneven p orbitals, which aren't counted, often outweigh it.", "The gradient at Au is less sure than the known error says. Those of linear gold(I) were 11 to 38% too small, and those of square-planar gold(III) up to 1.9 mm/s off, most of all where the measured one is near zero.", "The remaining notes are on the crystal's structure and ground state.", "At its size, the gap in r²SCAN+rVV10 is typically 20 to 40% too narrow, by our tests, and can be under half the real one."]}, "run_times": {"this_property": ["r²SCAN+rVV10 single point with electric field gradients (16 atoms, 98 k-points): 58 s on 4 vCPUs (Intel Xeon).", "r²SCAN+rVV10 single point (16 atoms, 98 k-points): 32 s on 4 vCPUs (AMD EPYC).", "Together these used 6.0 vCPU-minutes."]}}